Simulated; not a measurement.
{"material": "amorphous As₁₆Ge₁₄Se₇₀", "family": "selector and phase-change alloys", "design": {"base": "Se", "second": "Ge", "second_percent": 14, "third": "As", "third_percent": 16, "fourth": null, "fourth_percent": 0}, "nominal_atomic_percent": {"As": 16.0, "Ge": 14.0, "Se": 70.0}, "method": "One cell of this glass, which learned potentials quenched from the melt and DFT then relaxed. One cell's values scatter about the glass's. The melts were cooled under a load, which was chosen to bring six trial glasses near their measured densities. So fast a quench leaves more disorder than a real glass has, and the composition may really crystallise or unmix. VASP then calculated the cells in r²SCAN+rVV10 at one k-point, without spin. A cell counts as relaxed if no force is over 0.15 eV/Å. A learned potential proposes how the ions follow a strain or a field, and directions in which it slides are pinned. That can leave one cell's modulus a fifth too high. The moduli are Voigt's averages, an upper bound. Neighbours are counted within 0.4 Å of the sum of their covalent radii but not across four-membered rings, and their means are over the atoms. The mean bond length averages each kind of bond's median. The formation energy is from the elements' crystals and molecules, whose runs had their own cutoff and k-meshes, with no correction. The electrons' responses are plain r²SCAN's. The spectrum is of independent electrons on a finer mesh, with the empty bands raised by HSE06's shift. Tauc's line is fitted where α is 100,000 to 400,000 per cm. The index is at 1550 nm, from that spectrum alone. The index leaves out the defects' absorption, below the Tauc gap or under 0.25 eV in r²SCAN. A nearly gapless cell's index can be a fifth from the others'.", "check_against_measurements": {"summary": "Against measurements on chalcogenide films and glasses, this method's mean error, and its root-mean-square error in a change, were: density 3% low and 4% (32 cases, and 1 with no value); Young's modulus 14% low and 20% (32 cases); index 7% high and 11% (18 cases); dielectric constant κ 4% high and 24% (8 cases, and 2 with no value); Tauc gap 22% low and 29% (27 cases). Over amorphous materials of all sorts, they were 1% high and 2% for 50 bond lengths, and 1% high and 13% for 53 coordination numbers. Between like materials the Tauc gap did no better than predicting no change. There were too few cases to judge dielectric constant κ. No formation energy or thermal conductivity was compared.", "properties": {"density": {"bar": "met", "least_change_taken_as_resolved": "10%"}, "Young's modulus": {"bar": "missed, with an error in a change of 20%, against a bar of 13% and 44% for predicting no change", "least_change_taken_as_resolved": "22%"}, "refractive index": {"bar": "missed, with an error in a change of 11%, against a bar of 3.5% and 22% for predicting no change", "least_change_taken_as_resolved": "13%"}, "mean bond length": {"bar": "missed, with an error in a change of 2.7% among films, against a bar of 2% and 22% for predicting no change", "least_change_taken_as_resolved": "4%"}, "mean coordination number": {"bar": "missed, with an error in a change of 13% (15% among films), against a bar of 10% and 69% for predicting no change", "least_change_taken_as_resolved": "17%"}}, "failed": {"Tauc gap, between like materials": "an error in a change of 29%, against a bar of 9% and 24% for predicting no change"}}, "atoms_in_the_cell": {"As": 16, "Ge": 14, "Se": 70}, "density_g_per_cm3": 4.207, "youngs_modulus_gpa": 11.66, "mean_coordination": 2.44, "mean_bond_length_angstrom": 2.391, "formation_energy_ev_per_atom": -0.098, "static_dielectric_constant": 9.264, "refractive_index": 2.586, "tauc_gap_ev": 1.639, "bulk_modulus_gpa": 10.628, "shear_modulus_gpa": 4.426, "electronic_dielectric_constant": 6.47, "hse06_gap_between_levels_at_gamma_ev": 1.787, "failures": [], "structure_from_the_learned_potential": {"cubic_cell_side_angstrom": 14.503, "positions_angstrom": {"As": [[11.072, 13.79, 5.536], [1.971, 7.603, 12.052], [5.391, 7.639, 9.189], [10.416, 10.395, 0.733], [8.653, 4.475, 7.068], [10.313, 3.582, 11.361], [14.349, 9.4, 7.299], [10.134, 1.44, 8.609], [1.951, 6.818, 7.537], [7.207, 0.232, 11.58], [10.269, 10.409, 6.148], [3.573, 14.078, 6.579], [6.37, 12.957, 8.967], [0.779, 0.186, 8.818], [12.489, 6.722, 12.04], [2.747, 1.98, 13.471]], "Ge": [[14.465, 4.26, 12.776], [5.977, 0.928, 0.119], [13.564, 13.897, 1.851], [8.442, 3.62, 0.146], [12.787, 1.936, 4.212], [2.972, 9.6, 1.661], [0.313, 4.91, 4.137], [1.672, 7.024, 2.31], [0.391, 13.615, 5.316], [4.237, 9.703, 12.688], [9.289, 6.907, 1.251], [7.934, 7.841, 7.346], [13.882, 0.889, 11.491], [11.983, 12.82, 13.325]], "Se": [[2.785, 1.305, 8.097], [1.173, 4.752, 1.883], [9.74, 6.598, 6.49], [2.419, 10.956, 3.545], [10.217, 5.855, 12.106], [7.337, 9.372, 2.598], [2.387, 6.0, 9.914], [5.078, 2.278, 12.843], [13.845, 10.03, 9.573], [5.684, 7.247, 6.826], [7.128, 13.595, 13.75], [6.77, 13.714, 5.14], [5.774, 12.438, 3.476], [8.029, 10.617, 0.669], [8.348, 3.506, 4.864], [3.062, 2.194, 1.354], [0.468, 7.27, 4.35], [9.669, 2.186, 13.234], [10.673, 0.952, 3.822], [3.607, 4.908, 5.497], [5.397, 10.753, 9.443], [4.121, 0.107, 1.346], [13.682, 5.099, 10.698], [9.172, 8.12, 3.312], [2.344, 4.284, 12.912], [7.248, 2.224, 1.653], [10.069, 4.711, 1.494], [11.552, 9.717, 9.26], [2.407, 0.03, 4.51], [8.159, 4.002, 10.336], [0.714, 13.229, 0.259], [1.316, 14.08, 11.15], [5.099, 14.252, 10.521], [7.727, 7.563, 9.699], [14.302, 1.563, 2.443], [7.923, 10.026, 6.466], [12.537, 4.292, 4.366], [13.51, 12.45, 3.738], [10.853, 8.13, 14.466], [4.474, 10.805, 4.625], [4.129, 7.346, 12.995], [2.265, 9.873, 11.371], [7.834, 2.049, 9.047], [4.838, 4.108, 3.548], [10.744, 11.674, 8.18], [13.93, 11.538, 13.771], [10.364, 11.155, 12.943], [9.21, 14.387, 7.015], [13.442, 5.91, 14.119], [0.867, 12.159, 7.031], [7.006, 6.935, 0.564], [13.987, 2.197, 9.557], [5.375, 1.008, 5.801], [11.416, 13.973, 0.825], [11.887, 14.092, 11.327], [13.669, 1.042, 6.229], [10.79, 3.445, 7.441], [0.97, 8.68, 0.741], [3.966, 7.572, 2.423], [6.208, 10.457, 11.619], [1.677, 3.626, 5.633], [4.632, 5.378, 9.826], [13.687, 2.135, 13.49], [2.238, 9.195, 7.473], [8.31, 12.927, 10.407], [7.085, 5.176, 13.468], [6.857, 5.123, 4.02], [4.242, 10.956, 0.198], [9.71, 12.079, 4.484], [14.112, 6.865, 7.666]]}}, "structure_relaxed_by_dft": {"cubic_cell_side_angstrom": 14.513, "positions_angstrom": {"As": [[11.002, 13.746, 5.575], [2.011, 7.599, 12.036], [5.414, 7.578, 9.421], [10.444, 10.363, 0.593], [8.612, 4.362, 7.046], [10.313, 3.486, 11.363], [14.438, 9.536, 7.308], [10.045, 1.336, 8.633], [1.985, 6.855, 7.503], [7.078, 0.218, 11.687], [10.273, 10.35, 6.168], [3.636, 14.144, 6.451], [6.334, 12.906, 9.013], [0.928, 0.29, 8.809], [12.477, 6.714, 12.006], [2.73, 1.967, 13.631]], "Ge": [[14.482, 4.265, 12.796], [5.966, 0.935, 0.224], [13.583, 13.856, 1.9], [8.416, 3.625, 0.135], [12.764, 1.886, 4.279], [2.915, 9.671, 1.664], [0.258, 4.899, 4.091], [1.602, 7.066, 2.273], [0.354, 13.614, 5.365], [4.296, 9.719, 12.753], [9.245, 6.924, 1.112], [7.925, 7.766, 7.415], [13.951, 0.948, 11.495], [12.001, 12.91, 13.302]], "Se": [[2.939, 1.368, 8.036], [1.132, 4.784, 1.829], [9.696, 6.494, 6.527], [2.374, 11.062, 3.524], [10.225, 5.788, 12.042], [7.669, 9.551, 2.865], [2.465, 5.979, 9.912], [5.083, 2.235, 12.921], [13.906, 10.158, 9.591], [5.628, 7.296, 7.009], [7.104, 13.595, 13.849], [6.781, 13.679, 4.963], [5.811, 12.328, 3.303], [8.085, 10.732, 0.814], [8.351, 3.52, 4.797], [3.079, 2.284, 1.479], [0.347, 7.264, 4.291], [9.597, 2.133, 13.234], [10.642, 0.909, 3.859], [3.538, 5.033, 5.439], [5.538, 10.637, 9.498], [4.101, 0.163, 1.481], [13.68, 5.061, 10.712], [9.528, 8.145, 3.13], [2.344, 4.239, 12.86], [7.275, 2.253, 1.708], [10.096, 4.743, 1.383], [11.646, 9.667, 9.272], [2.3, 0.118, 4.498], [8.211, 4.006, 10.277], [0.724, 13.201, 0.295], [1.382, 14.154, 11.165], [5.018, 14.133, 10.596], [7.797, 7.509, 9.776], [14.298, 1.513, 2.509], [7.932, 9.922, 6.46], [12.503, 4.242, 4.366], [13.475, 12.428, 3.809], [10.44, 8.19, 14.0], [4.463, 10.791, 4.518], [4.136, 7.347, 13.048], [2.331, 9.897, 11.422], [7.762, 1.979, 9.117], [4.865, 4.282, 3.523], [10.691, 11.585, 8.237], [13.94, 11.595, 13.692], [10.321, 11.303, 12.878], [9.124, 14.265, 7.041], [13.447, 5.951, 14.097], [1.021, 12.219, 7.086], [6.907, 6.833, 0.67], [14.14, 2.28, 9.562], [5.364, 1.005, 5.423], [11.45, 13.96, 0.856], [11.916, 14.206, 11.315], [13.599, 0.979, 6.315], [10.75, 3.299, 7.411], [0.942, 8.726, 0.684], [3.888, 7.665, 2.501], [6.299, 10.402, 11.697], [1.668, 3.661, 5.586], [4.694, 5.289, 9.963], [13.679, 2.152, 13.52], [2.312, 9.234, 7.371], [8.285, 13.015, 10.418], [7.067, 5.219, 13.472], [6.904, 5.229, 4.052], [4.294, 10.984, 0.244], [9.695, 12.025, 4.489], [14.17, 6.991, 7.706]]}}, "run_times": ["melt and quench on a learned NEP in LAMMPS, and an anneal on PET-MAD-S 1.6, 6 runs (100 atoms): 870 to 1,240 s each on 4 vCPUs (AMD EPYC).", "r²SCAN+rVV10 relaxation in VASP, 6 runs (100 atoms): 458 to 1,312 s each on 16 vCPUs (AMD EPYC, Intel Xeon).", "r²SCAN response to a field in VASP, with no result, 2 runs: 121 to 129 s each on 16 vCPUs (AMD EPYC).", "r²SCAN+rVV10 elastic constants in VASP, 6 runs (100 atoms): 736 to 1,280 s each on 16 vCPUs (AMD EPYC, Intel Xeon).", "HSE06 levels in VASP, 4 runs (100 atoms): 196 to 381 s each on 16 vCPUs (AMD EPYC).", "r²SCAN optical spectrum in VASP, 4 runs (100 atoms): 549 to 1,027 s each on 16 vCPUs (AMD EPYC).", "r²SCAN response to a field in VASP, 2 runs (100 atoms): 1,829 to 2,006 s each on 16 vCPUs (AMD EPYC).", "r²SCAN+rVV10 force constants in VASP, 2 runs (100 atoms): 500 to 555 s each on 16 vCPUs (AMD EPYC)."]}